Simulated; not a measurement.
{"reaction": "Fe(C4H6)(CO)3 → Fe(C4H6)(CO)2 + CO", "what": "Loss of CO from (butadiene)tricarbonyliron as a neutral molecule, in the gas", "ligands": {"C4H6": "butadiene", "CO": "carbonyl"}, "about": "Each species is calculated as one uncharged molecule in vacuum, in its lowest form found, whatever its form in a real solid, liquid or vapour. Molecules are chosen to fill series, and some have never been made.", "series": ["Loss of CO from Fe(CO)3Z (Z neutral) as a neutral molecule, in the gas"], "method": {"program": "The DFT code, in Gaussian basis sets, with all electrons and scalar relativity (X2C).", "structures": "Shapes, conformers and spins were searched with the learned potential OrbMol-v2. The lowest few of each spin were then relaxed in PBE0-D3(BJ), which also gave the harmonic vibrations. That used x2c-TZVPPall on C and H, and the energies' basis on other atoms.", "energies": "Single points on those structures, each with a search for lower electronic states, in x2c-TZVPPall (quadruple zeta from K on) with added diffuse functions, and with no counterpoise correction. Open shells are unrestricted, and so is a singlet where that lowers it. Each species has the spin that is lowest in ωB97M-V, which is the main method. ωB97M(2) is a double hybrid. Its second-order term can fail badly for a partly filled d shell, above all in the first row.", "CCSD(T)": "On restricted Hartree–Fock orbitals, in x2c-TZVPPall, plus MP2's change on going to x2c-QZVPPall with added diffuse functions. Hf to Hg instead have cc-pwCVTZ-PP and cc-pwCVQZ-PP, with core potentials. The valence is correlated, with any shells just under it, and the rest is frozen. It isn't extrapolated to a complete basis.", "thermal_terms": "An ideal gas at 1 bar, of rigid rotors with PBE0-D3(BJ)'s unscaled harmonic vibrations. The entropy of modes under about 100 cm⁻¹ is damped by Grimme's formula. Only one conformer counts, so entropies and free energies of floppy molecules are rough. All the methods share these terms, and the spin–orbit shift.", "charges_and_bond_orders": "Intrinsic charges and spin populations come from the DFT code's own form of intrinsic atomic orbitals, and bond orders are Wiberg–Mayer indices in similar orbitals.", "spin_orbit_coupling": "Only degenerate radicals' first-order lowering is counted, from their PBE0 orbitals, or for a free atom from the DFT code's built-in PBE atom."}, "check_against_measurements": "On 25 measured binding enthalpies of neutral ligands (mostly CO on transition metals, and amines and ethers on group 13), ωB97M-V is off by a mean of 13 kJ/mol (12%), and misses the marks that were set beforehand. Its changes between like molecules are 52% off, and 23 of the 27 clear ones have the right sign. The other methods' mean errors are PBE0-D3(BJ) 14% (a miss), r²SCAN-D4 17% (a miss), ωB97M(2) 27% (a miss), CCSD(T) 9.9% on 18. CCSD(T)'s leaves out 2 cases with a free Cu atom or opposed spins, withheld by a rule made after this check showed that such values can be far off.", "check_of_the_search": "Of 139 random reactions that were searched again, with 2.5 times the effort and other random starts, 0 of 263 species and 2 of 32 saddles came out over 4 kJ/mol lower. The largest fall in a barrier was 41 kJ/mol (13%). The reaction enthalpies moved by a mean of 0.1 kJ/mol (0.04%). That leaves out 1 whose repeat hadn't ended.", "doubts": ["Some of these results are doubtful; see the notes after them."], "products_less_reactants": {"enthalpy_at_298_K_kJ_per_mol": {"ωB97M-V": 150.6, "PBE0-D3(BJ)": 174.0, "r²SCAN-D4": 216.8, "ωB97M(2)": 325.1, "CCSD(T)": 202.8}, "agreement": "The 5 values agree on its sign. They span 175 kJ/mol, or 116% of ωB97M-V's.", "its_parts_kJ_per_mol": {"ωB97M-V electronic energy": 163.4, "spin–orbit shift": 0.0, "PBE0-D3(BJ) zero-point energy": -18.8, "heating to 298 K": 6.0}, "PBE0-D3(BJ)_entropy_at_298_K_J_per_mol_K": 184, "ωB97M-V_Gibbs_energy_at_1_bar_kJ_per_mol": {"298 K": 96, "500 K": 58, "700 K": 20}, "D3(BJ)_dispersion's_part_of_PBE0's_value_kJ_per_mol": 12.2}, "the_broken_bond_in_PBE0-D3(BJ)": {"ligand": "CO", "distances_Å": {"Fe–C": 1.772}, "bond_order": 0.85, "relaxed_force_constant_N_per_m": 302, "ligand's_intrinsic_charge_e": -0.1, "ligand's_Bader_charge_e": -0.17, "electronic_energy_to_part_the_unrelaxed_fragments_kJ_per_mol": 247, "their_relaxation_afterwards_kJ_per_mol": {"the rest": -59, "the ligand": -2}}, "ceilings_on_the_rate": {"method": "A rough ceiling, as no path was searched: the equilibrium constant, times the rate at which the two products would rejoin if every collision of hard spheres 5 Å across did so, and at most kT/h. A barrier to rejoining, a change of spin or the need to line up makes the real rate lower, perhaps by powers of ten. It's the forward rate alone, in the high-pressure limit, so a small molecule at a reactor's pressure can be far slower, and a surface far faster. The rates aren't checked against measurements, and an error of 10 kJ/mol changes one 8-fold at 300 °C. The methods share their entropies, whose error can be tenfold too, and isn't in the spread.", "200 °C": {"log10_of_the_rate_per_s": {"ωB97M-V": 3.0, "PBE0-D3(BJ)": 0.4, "r²SCAN-D4": -4.4, "ωB97M(2)": -16.3, "CCSD(T)": -2.8}, "spread_across_methods_in_powers_of_ten": 19.3, "in_ωB97M-V": {"set_by": "the products' parting", "ΔH_kJ_per_mol": 151, "log10_of_the_prefactor_of_exp(−ΔH/RT)_per_s": 19.7}}, "300 °C": {"log10_of_the_rate_per_s": {"ωB97M-V": 5.8, "PBE0-D3(BJ)": 3.7, "r²SCAN-D4": -0.2, "ωB97M(2)": -10.1, "CCSD(T)": 1.1}, "spread_across_methods_in_powers_of_ten": 15.9, "in_ωB97M-V": {"set_by": "the products' parting", "ΔH_kJ_per_mol": 151, "log10_of_the_prefactor_of_exp(−ΔH/RT)_per_s": 19.6}}, "400 °C": {"log10_of_the_rate_per_s": {"ωB97M-V": 7.9, "PBE0-D3(BJ)": 6.1, "r²SCAN-D4": 2.7, "ωB97M(2)": -5.7, "CCSD(T)": 3.8}, "spread_across_methods_in_powers_of_ten": 13.5, "in_ωB97M-V": {"set_by": "the products' parting", "ΔH_kJ_per_mol": 151, "log10_of_the_prefactor_of_exp(−ΔH/RT)_per_s": 19.6}}}, "species": [{"species": "Fe(C4H6)(CO)3", "name": "(butadiene)tricarbonyliron", "formula": "C7H6FeO3", "spin": "singlet", "spins_tried": ["singlet", "triplet"], "starts_relaxed": {"by the learned potential": 30, "by DFT, until clearly higher": 5}, "in_PBE0-D3(BJ)": {"bonds_to_the_centre": [{"ligand": "C4H6", "count": 1, "binds": "by 4 of its 4 possible donor atoms", "distances_Å": {"Fe–C": [2.039, 2.04, 2.081, 2.081]}, "sum_of_those_bonds'_orders": 1.48, "ligand's_intrinsic_charge_e": -0.36}, {"ligand": "CO", "count": 2, "distances_Å": {"Fe–C": 1.772}, "bond_order": 0.85, "relaxed_force_constant_N_per_m": 302, "ligand's_intrinsic_charge_e": -0.1}, {"ligand": "CO", "count": 1, "distances_Å": {"Fe–C": 1.758}, "bond_order": 0.8, "relaxed_force_constant_N_per_m": 332, "ligand's_intrinsic_charge_e": -0.09}], "angles_degrees": {"C–Fe–C": [93, 101], "C–Fe–C4H6": [115, 121]}, "centre's_charge_e": {"intrinsic": 0.64, "Bader": 0.77}, "dipole_moment_D": 2.17, "highest_filled_level_eV": -6.85, "orbital_gap_eV": 6.23, "zero_point_energy_kJ_per_mol": 304.5, "entropy_at_298_K_J_per_mol_K": 426, "strongest_harmonic_infrared_bands_[cm⁻¹,km/mol]": [[614, 103], [655, 78], [668, 126], [2101, 1857], [2157, 702]], "atoms_Å": "Fe 0.000 0.000 0.000; C 0.981 -1.080 1.484; C 1.644 0.141 1.198; C 0.878 1.320 1.283; C -0.486 1.178 1.646; H 0.325 -1.155 2.342; H 1.498 -2.001 1.243; H 2.646 0.172 0.787; H 1.288 2.261 0.937; H -1.129 2.042 1.533; H -0.766 0.524 2.463; C -0.546 1.255 -1.125; O -0.913 2.073 -1.828; C 0.843 -0.893 -1.276; O 1.390 -1.490 -2.078; C -1.462 -0.960 0.178; O -2.405 -1.582 0.335"}}, {"species": "Fe(C4H6)(CO)2", "name": "(butadiene)dicarbonyliron", "formula": "C6H6FeO2", "spin": "triplet", "⟨S²⟩_in_ωB97M-V": 2.099, "spins_tried": ["singlet", "triplet"], "electronic_energies_of_other_low_spins_over_this_one_kJ_per_mol": {"singlet": {"ωB97M-V": 12.7, "PBE0-D3(BJ)": 16.9, "r²SCAN-D4": -7.9, "ωB97M(2)": -95.2}}, "starts_relaxed": {"by the learned potential": 50, "by DFT, until clearly higher": 3}, "in_PBE0-D3(BJ)": {"bonds_to_the_centre": [{"ligand": "C4H6", "count": 1, "binds": "by 4 of its 4 possible donor atoms", "distances_Å": {"Fe–C": [2.065, 2.065, 2.128, 2.129]}, "sum_of_those_bonds'_orders": 1.34, "ligand's_intrinsic_charge_e": -0.52}, {"ligand": "CO", "count": 1, "distances_Å": {"Fe–C": 1.811}, "bond_order": 0.83, "relaxed_force_constant_N_per_m": 247, "ligand's_intrinsic_charge_e": -0.13}, {"ligand": "CO", "count": 1, "distances_Å": {"Fe–C": 1.859}, "bond_order": 0.74, "relaxed_force_constant_N_per_m": 193, "ligand's_intrinsic_charge_e": -0.17}], "angles_degrees": {"C–Fe–C": [115], "C–Fe–C4H6": [114, 131]}, "centre's_charge_e": {"intrinsic": 0.81, "Bader": 0.84}, "centre's_intrinsic_spin_population": 2.13, "dipole_moment_D": 1.05, "highest_filled_level_eV": -6.3, "orbital_gap_eV": 3.66, "zero_point_energy_kJ_per_mol": 272.3, "entropy_at_298_K_J_per_mol_K": 412, "strongest_harmonic_infrared_bands_[cm⁻¹,km/mol]": [[435, 44], [506, 48], [528, 65], [2077, 1612], [2142, 712]], "atoms_Å": "Fe 0.000 0.000 0.000; C -1.296 -0.200 1.677; C -1.148 -1.406 0.983; C 0.150 -1.935 0.705; C 1.303 -1.258 1.118; H -2.277 0.256 1.721; H -0.633 0.066 2.491; H -1.999 -1.862 0.491; H 0.222 -2.768 0.016; H 1.339 -0.735 2.066; H 2.262 -1.593 0.745; C 0.714 1.655 0.174; O 1.166 2.691 0.307; C -0.554 -0.451 -1.716; O -0.915 -0.801 -2.737"}}, {"species": "CO", "name": "carbon monoxide", "formula": "CO", "smiles": "[C-]#[O+]", "spin": "singlet"}], "notes_on_the_results": {"doubts": ["ωB97M-V's reaction energy is 52 kJ/mol below CCSD(T)'s 216 (both electronic), so the main value is unsure.", "The reaction energy by ωB97M(2) lies 108 kJ/mol outside the range of ωB97M-V, PBE0-D3(BJ) and r²SCAN-D4. Either side may be wrong, as where one determinant describes a species badly.", "The methods disagree on the spin of Fe(C4H6)(CO)2: the singlet is lower in r²SCAN-D4 and ωB97M(2). Every value is for the triplet.", "CCSD(T) is unsure for Fe(C4H6)(CO)3, whose T1 diagnostic is 0.051.", "CCSD(T) is unsure for Fe(C4H6)(CO)2, whose T1 diagnostic is 0.055."]}, "run_times": ["search over shapes, conformers and spins, with the learned potential OrbMol-v2, 3 runs (2 to 17 atoms): 11 to 161 s each on 4 vCPUs (AMD EPYC, Intel Xeon).", "PBE0-D3(BJ) relaxations and vibrations, in the DFT code, 2 runs (15 to 17 atoms): 1,271 to 1,461 s each on 8 vCPUs (AMD EPYC).", "single points in four functionals, with PBE0's charges and bond orders, in the DFT code, 3 runs (15 to 17 atoms): 248 to 1,043 s each on 8 vCPUs (AMD EPYC).", "PBE0-D3(BJ) relaxations and vibrations, in the DFT code (2 atoms): 6 s on 4 vCPUs (AMD EPYC).", "single points in four functionals, with PBE0's charges and bond orders, in the DFT code (2 atoms): 9 s on 4 vCPUs (AMD EPYC).", "CCSD(T) in a triple-zeta basis, and MP2 in a quadruple-zeta one, in the DFT code, 2 runs (15 to 17 atoms): 1,024 to 2,448 s each on 32 vCPUs (AMD EPYC, Intel Xeon).", "CCSD(T) in a triple-zeta basis, and MP2 in a quadruple-zeta one, in the DFT code, in which at least one calculation stopped for want of memory (15 atoms): 543 s on 16 vCPUs (AMD EPYC).", "CCSD(T) in a triple-zeta basis, and MP2 in a quadruple-zeta one, in the DFT code (2 atoms): 3 s on 4 vCPUs (AMD EPYC).", "PBE0-D3(BJ) single points of the two unrelaxed fragments, in the DFT code (15 atoms): 35 s on 4 vCPUs (AMD EPYC)."]}